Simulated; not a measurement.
{"formula": "ScNi2Zn4", "space_group": "I4/mmm", "property": "optical response and colour of a metal", "method": {"name": "r²SCAN", "program": "dft", "known_error": "In our tests on 21 metals, its reflectance near 633 nm missed the measured one by 4 percentage points in the median, but by 19 to 28 in copper, TiN and AuAl₂, and in an earlier test by 38 in VN."}, "notes": ["The spectrum is that of independent particles, without local fields or spin–orbit coupling. The free electrons' damping isn't calculated, but taken as 0.1 eV. The transitions between bands are smeared by 0.1 eV, and their lifetimes, which would smooth peaks and dips, are left out.", "A reflectance is a flat surface's at normal incidence, and the colour is that of its mirror reflection in daylight. They and ε are means over polarisations. The film is free-standing and has that mean ε, and the sunlight is AM1.5G. The sphere is far smaller than the wavelength, and a value for a range is a mean over photon energy. The dip is the lowest clear local minimum from 390 to 750 nm, and its place is only rough.", "The lowest plasmon is taken as the first energy at which ε₁ rises through zero with an ε₂ under 2, or under 5 if that zero is sharp. The strongest peak of energy loss can lie far higher. Over 8 eV ε₁ often grazes zero, so the plasmon can be many eV wide, and another zero could have counted. Its energy hasn't been tested against measurement."], "structure": {"cell": {"a": 6.238, "c": 4.908}, "sites": [["Sc", "2a", 0, 0, 0], ["Ni", "4d", 0, 0.5, 0.25], ["Zn", "8h", 0.3041, 0.3041, 0]], "relaxed_in": "r²SCAN", "starting_structure": "a calculated one from the Alexandria database"}, "values": {"unscreened_plasma_energy_of_free_electrons_eV": 4.32, "least_unscreened_plasma_energy_over_polarisations_eV": 3.7, "polarisation_of_plasmon_and_onset": "across c", "lowest_plasmon_eV": 13.71, "interband_onset_eV": null, "reflectance_percent": {"450 nm": 52, "550 nm": 47, "633 nm": 54, "650 nm": 55}, "permittivity_at_633_nm": {"ε1": -3.0, "ε2": 16}, "dip_in_reflectance": {"wavelength_nm": 550, "reflectance_percent": 47}, "interband_ε2": {"0.5 eV": 56, "0.75 eV": 45, "1 eV": 33, "1.25 eV": 26, "1.5 eV": 21, "2 eV": 16, "3 eV": 15, "5 eV": 8.3}, "plasmonic_quality_−ε1/ε2_at_633_nm": 0.18, "colour_CIELAB": {"L*": 75, "a*": 4, "b*": -2, "C*": 5}, "sunlight_absorbed_by_an_opaque_piece_percent": 41, "daylight_through_a_10_nm_film_percent": 28, "width_of_hyperbolic_range_eV": 0.0, "absorption_of_a_small_sphere_in_water_um2_per_um3": {"400 to 700 nm": 16, "700 to 1350 nm": 5.5}, "mean_interband_ε2_from_800_to_2500_nm": 35}, "ground_state": {"method": "r²SCAN", "program": "dft", "energy_above_hull_meV_per_atom": 51, "magnetic_order": "none"}, "notes_on_the_results": {"notes": ["The free electrons' plasma energy is 4.32 eV (4.6 across c and 3.7 along c). The plasmon is given for light polarised across c, where the crystal conducts best. That polarisation's ε₁ first rises through zero at 2.10 eV, but with an ε₂ of 14 that is too damped to count as a plasmon. The lowest zero that is sharp, or has little loss, is the plasmon at 13.71 eV.", "For light polarised across c, the ε₂ of the transitions between bands is already over 1 at 0.3 eV, the lowest energy that is looked at, so no onset is given. A clear window, in which it stays under 1 just above the plasmon, is looked for only where the plasmon lies under 5 eV.", "At 633 nm, depending on the polarisation, it reflects 51% across c and 59% along c, a contrast of 7 points by the unrounded values.", "The absorption of a small sphere of it in water has no strong, clear peak between 0.5 and 5 eV, but rises to 58 μm² per μm³ by 5 eV. The sphere's plasmon needs ε₁ near −3.5 and a small ε₂.", "From 0.91 eV to 1.72 eV, ε₁ is negative for one polarisation and positive for another, and that is the widest of several such stretches. But to count as hyperbolic it has to be larger in size than ε₂ in both, and no such range is 0.05 eV wide. Within that stretch it comes nearest at 1.56 eV, where ε is −9.2 + 19i across c and 9.4 + 26i along c."]}, "run_times": {"this_property": ["r²SCAN single point with independent-particle optics (7 atoms, 9×9×9 k-mesh, 95 bands, k·p interpolation between the k-points): 62 s on 4 vCPUs (AMD EPYC)."]}}